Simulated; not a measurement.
{"formula": "Hf2PtGa2", "space_group": "P4/mbm", "property": "orbital make-up of the electronic states", "method": {"name": "r²SCAN, with Löwdin's projections of the states", "program": "our DFT code", "known_error": "In our tests on 61 crystals, our DFT code and VASP agreed within 0.05 eV on a centre and 1 point on a share nine times in ten, but another choice of orbitals often changes a share by 10 to 60% of itself, and typically moves a centre by 0.1 eV, or by 0.3 for an early metal's d and 0.7 for a metal's p."}, "notes": ["Our DFT code projects the states on free atoms' orbitals, made orthogonal by Löwdin's method, and our own script averages over energy, so counts and shares are approximate.", "A shell's centre is the mean energy of the middle 80% of its filled states, over all its element's atoms, and its marks are the means around their 10% and 90% points. Its count includes its share of the bonds, so a formally empty shell has one too.", "Energies are from the Fermi level, and states are counted down to −12 eV, or −17 for Hf 5d, Ga 4s and Ga 4p. A shell may have gaps between its marks, so its centre is a mean and needn't be a level. Weight in a distant band can pull a mark far out, and the centre too.", "Densities of states are of both spins, and are converged to about 5%, except beside narrow peaks and in dips. Those at the Fermi level are averaged over about 0.1 eV, so beside a steep edge they take in its tail.", "The rest of the states lies in shells that aren't named, such as most elements' outer s, or in no orbital, as between the atoms. Most metals' empty p shells aren't projected on, so their neighbours' counts and shares take in part of that weight.", "These states are calculated without spin–orbit coupling, which would split Hf 5d and Pt 5d."], "values": {"filled_shells": {"Hf 5d": {"electrons_per_atom": 3.0, "centre_eV": -2.33, "lower_mark_eV": -6.4, "upper_mark_eV": -0.4}, "Pt 5d": {"electrons_per_atom": 8.8, "centre_eV": -3.86, "lower_mark_eV": -5.4, "upper_mark_eV": -2.2}, "Ga 4s": {"electrons_per_atom": 1.0, "centre_eV": -7.46, "lower_mark_eV": -9.8, "upper_mark_eV": -3.0}, "Ga 4p": {"electrons_per_atom": 2.5, "centre_eV": -3.38, "lower_mark_eV": -7.3, "upper_mark_eV": -1.0}}, "states_at_the_fermi_level_per_eV_per_atom": 0.31, "mean_states_per_eV_per_atom_in_ranges_from_the_fermi_level": {"−1.5 to 0 eV": 0.57, "−0.3 to 0 eV": 0.37, "0 to 0.3 eV": 0.24, "0 to 1.5 eV": 0.42}, "shares_at_the_fermi_level_percent": {"Hf 5d": 70, "Ga 4p": 12, "Pt 5d": 9, "Ga 4s": 1, "the rest": 7}, "states_at_the_fermi_level_per_eV_per_atom_of_its_element": {"Hf 5d": 0.54, "Pt 5d": 0.14, "Ga 4s": 0.01, "Ga 4p": 0.095}}, "structure": {"cell": {"a": 6.458, "c": 4.158}, "sites": [["Hf", "4g", 0.1714, 0.6714, 0], ["Pt", "2b", 0, 0, 0.5], ["Ga", "4h", 0.3651, 0.8651, 0.5]], "relaxed_in": "r²SCAN", "starting_structure": "a calculated one from the Alexandria database"}, "ground_state": {"method": "r²SCAN", "program": "our DFT code", "energy_above_hull_meV_per_atom": 28, "magnetic_order": "none"}, "notes_on_the_results": {"notes": ["Within 1.5 eV of the Fermi level the density of states, per eV and atom and averaged over about 0.1 eV, is highest (0.87) at −1.45 eV. Within 1.5 eV of the Fermi level it is lowest (0.22) at +0.15 eV."]}, "run_times": {"this_property": ["Our DFT code, r²SCAN single point with density of states (10 atoms, 324 k-points, 1,600-point k-mesh for the density of states): 19 s on 16 vCPUs (AMD EPYC)."]}}